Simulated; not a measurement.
{"formula": "Y5SnSe4", "space_group": "I4/m", "property": "Bader charges", "method": {"name": "r²SCAN+rVV10, with Bader's analysis of the density", "program": "our DFT code", "known_error": "In our tests on over 100 crystals, our DFT code's and VASP's mean charges of an element differed by 0.01 e in the median, and by about 0.3 e at most, in perchlorates, where our DFT code's match a calculation with all the electrons."}, "notes": ["A Bader charge is not an oxidation state: in a salt it's usually smaller, and in an alloy it also counts how the atoms share the space.", "Our own script averages the atoms' charges, and gives any maximum of the density on a bond between two like atoms of a non-metal or metalloid to those atoms.", "Electrons between the atoms, as in an electride, count as an atom's unless the density has a maximum there.", "The values leave out spin–orbit coupling."], "structure": {"cell": {"a": 9.241, "c": 5.849}, "sites": [["Y", "2a", 0, 0, 0], ["Y", "8h", 0.1962, 0.3991, 0], ["Sn", "2b", 0, 0, 0.5], ["Se", "8h", 0.1017, 0.6987, 0]], "relaxed_in": "r²SCAN+rVV10", "starting_structure": "a calculated one from the Alexandria database"}, "values": {"mean_charges_e": {"Y": 1.7, "Sn": -2.05, "Se": -1.61}, "mean_basin_volumes_Å3": {"Y": 16.3, "Sn": 39.2, "Se": 32.2}}, "ground_state": {"method": "r²SCAN+rVV10", "program": "our DFT code", "energy_above_hull_meV_per_atom": 2, "magnetic_order": "none"}, "run_times": {"this_property": ["Our DFT code, r²SCAN+rVV10 single point with Bader charges (10 atoms, 360 k-points): 13 s on 16 vCPUs (AMD EPYC)."]}}